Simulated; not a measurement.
{"material": "amorphous Ti₅₉Nb₂₈Si₁₃ oxide", "family": "optical oxide films and glasses", "design": {"base": "Ti", "second": "Si", "second_percent": 13, "third": "Nb", "third_percent": 28, "fourth": null, "fourth_percent": 0}, "nominal_atomic_percent": {"Nb": 8.92, "O": 68.15, "Si": 4.14, "Ti": 18.79}, "method": "One cell of this glass, which learned potentials quenched from the melt and DFT then relaxed. One cell's values scatter about the glass's. Springs kept the hot anions from pairing. So fast a quench leaves more disorder than a real glass has, and the composition may really crystallise or unmix. VASP then calculated the cells in r²SCAN+rVV10 at one k-point, without spin. A cell counts as relaxed if no force is over 0.15 eV/Å. A learned potential proposes how the ions follow a strain or a field, and directions in which it slides are pinned. That can leave one cell's modulus a fifth too high. The moduli are Voigt's averages, an upper bound. Neighbours are counted within 1.32 times the cation's usual distance to its three nearest anions, and their means are over the cations. The mean bond length averages each kind of bond's median. The formation energy is from the elements' crystals and molecules, whose runs had their own cutoff and k-meshes, with no correction. The electrons' responses are plain r²SCAN's. The spectrum is of independent electrons on a finer mesh, with the empty bands raised by HSE06's shift. Tauc's line is fitted where α is 30,000 to 200,000 per cm, and no gap is given where it ends well below the cells' lowest transitions. The index is at 633 nm, from ε∞ in a finite field, with that spectrum's dispersion.", "check_against_measurements": {"summary": "Against measurements on dense films and bulk glasses of oxides and oxynitrides, this method's mean error, and its root-mean-square error in a change, were: density 1% low and 5% (45 cases); Young's modulus 18% low and 21% (29 cases); index 1% high and 3% (34 cases); dielectric constant κ 3% low and 37% (76 cases); Tauc gap 13% low and 23% (31 cases, and 1 with no value). Over amorphous materials of all sorts, they were 1% high and 2% for 50 bond lengths, and 1% high and 13% for 53 coordination numbers. No formation energy or thermal conductivity was compared.", "properties": {"density": {"bar": "met", "least_change_taken_as_resolved": "12%"}, "Young's modulus": {"bar": "missed, with an error in a change of 21% (23% among films), against a bar of 11% and 64% for predicting no change", "least_change_taken_as_resolved": "26%"}, "refractive index": {"bar": "missed, with an error in a change of 4.1% among films, against a bar of 3.5% and 19% for predicting no change", "least_change_taken_as_resolved": "7%"}, "dielectric constant κ": {"bar": "missed, with an error in a change of 37% (45% among films), against a bar of 15% and 90% for predicting no change", "least_change_taken_as_resolved": "57%"}, "Tauc gap": {"bar": "missed, with an error in a change of 23%, against a bar of 9% and 39% for predicting no change", "least_change_taken_as_resolved": "26%"}, "mean bond length": {"bar": "missed, with an error in a change of 2.7% among films, against a bar of 2% and 22% for predicting no change", "least_change_taken_as_resolved": "4%"}, "mean coordination number": {"bar": "missed, with an error in a change of 13% (15% among films), against a bar of 10% and 69% for predicting no change", "least_change_taken_as_resolved": "17%"}}}, "atoms_in_the_cell": {"Nb": 10, "O": 71, "Si": 4, "Ti": 19}, "density_g_per_cm3": 3.84, "youngs_modulus_gpa": 85.664, "mean_coordination": 5.212, "mean_bond_length_angstrom": 1.898, "formation_energy_ev_per_atom": -3.087, "static_dielectric_constant": 20.872, "refractive_index": 2.206, "tauc_gap_ev": 4.095, "bulk_modulus_gpa": 75.933, "shear_modulus_gpa": 32.647, "electronic_dielectric_constant": 4.608, "hse06_gap_between_levels_at_gamma_ev": 3.897, "failures": [], "structure_from_the_learned_potential": {"cubic_cell_side_angstrom": 10.975, "positions_angstrom": {"Nb": [[5.279, 3.431, 6.834], [6.913, 5.951, 8.966], [3.62, 1.581, 9.054], [2.948, 9.803, 2.275], [0.99, 10.747, 8.679], [4.239, 6.873, 0.402], [9.258, 0.023, 4.409], [1.612, 10.216, 5.185], [3.826, 9.232, 8.768], [6.943, 6.378, 2.813]], "O": [[9.537, 8.937, 2.841], [0.157, 10.833, 4.185], [10.487, 4.877, 0.741], [7.253, 7.786, 8.127], [3.152, 2.572, 10.612], [0.171, 2.58, 10.713], [10.729, 7.422, 0.955], [0.386, 3.395, 7.147], [9.0, 2.573, 7.721], [5.18, 9.378, 10.257], [3.319, 2.715, 7.512], [7.519, 10.261, 4.098], [6.898, 8.346, 2.69], [9.413, 4.198, 5.208], [8.225, 5.571, 7.446], [2.048, 9.126, 8.185], [4.029, 4.557, 5.849], [3.202, 5.562, 3.193], [8.903, 0.429, 2.265], [9.65, 8.445, 8.116], [7.88, 10.49, 8.865], [1.347, 4.883, 5.024], [3.965, 7.988, 2.02], [1.514, 9.285, 1.375], [2.368, 5.309, 7.647], [5.502, 6.679, 10.022], [10.414, 6.304, 6.475], [8.084, 7.774, 5.336], [3.302, 5.313, 0.435], [0.849, 8.536, 5.649], [7.489, 2.677, 2.869], [9.949, 2.717, 2.07], [4.041, 10.823, 1.168], [2.312, 2.661, 4.907], [7.169, 4.275, 9.717], [5.624, 9.322, 5.941], [5.496, 7.133, 4.254], [4.888, 2.099, 5.532], [7.934, 2.09, 0.323], [3.742, 2.887, 2.815], [6.592, 10.679, 1.224], [6.798, 0.78, 6.76], [2.96, 7.977, 10.439], [5.755, 6.012, 1.501], [4.429, 10.894, 7.899], [2.373, 0.324, 3.292], [1.466, 3.604, 1.943], [3.212, 0.175, 5.687], [10.159, 4.445, 9.026], [10.216, 0.744, 8.734], [0.59, 6.821, 9.645], [0.856, 10.885, 6.797], [8.932, 1.735, 4.766], [5.402, 3.43, 0.679], [2.784, 10.889, 9.736], [8.765, 6.449, 2.334], [7.013, 3.461, 6.15], [5.022, 0.174, 4.031], [9.178, 10.525, 6.258], [0.176, 9.639, 10.04], [7.018, 4.986, 3.994], [5.463, 5.311, 7.709], [2.851, 6.903, 5.509], [8.491, 6.635, 10.006], [4.301, 7.756, 7.813], [5.425, 2.674, 8.639], [0.116, 6.887, 3.583], [8.421, 9.031, 0.222], [2.846, 8.911, 4.039], [5.347, 1.044, 10.286], [1.536, 1.665, 8.747]], "Si": [[10.069, 7.462, 2.449], [0.051, 3.419, 1.112], [5.36, 10.681, 0.236], [8.515, 1.967, 1.853]], "Ti": [[10.178, 5.839, 10.23], [0.972, 8.214, 10.755], [6.716, 8.727, 4.64], [3.759, 1.412, 4.109], [3.728, 7.165, 3.874], [10.784, 2.532, 8.912], [9.518, 4.218, 7.008], [8.854, 7.312, 6.926], [6.458, 2.702, 10.42], [8.026, 9.691, 1.81], [3.76, 6.115, 6.967], [2.028, 3.774, 6.494], [3.645, 3.553, 1.04], [7.916, 3.428, 4.533], [0.752, 6.762, 5.282], [8.443, 0.625, 7.531], [8.339, 8.806, 9.324], [2.252, 4.024, 3.61], [5.234, 0.104, 6.035]]}}, "structure_relaxed_by_dft": {"cubic_cell_side_angstrom": 11.01, "positions_angstrom": {"Nb": [[5.308, 3.342, 6.8], [6.927, 5.953, 8.951], [3.592, 1.597, 9.106], [3.094, 9.946, 2.365], [0.986, 10.801, 8.741], [4.309, 6.887, 0.452], [9.268, 0.019, 4.397], [1.656, 10.197, 5.223], [3.763, 9.109, 8.879], [6.976, 6.454, 2.885]], "O": [[9.493, 9.067, 2.946], [0.109, 10.711, 4.301], [10.483, 4.98, 0.747], [7.276, 7.813, 8.134], [3.174, 2.62, 10.645], [0.113, 2.658, 10.768], [10.746, 7.59, 1.066], [0.411, 3.376, 7.151], [9.045, 2.639, 7.767], [5.3, 9.401, 10.174], [3.351, 2.546, 7.415], [7.435, 10.433, 4.21], [6.901, 8.448, 2.744], [9.442, 4.207, 5.228], [8.253, 5.586, 7.426], [2.002, 9.114, 8.282], [4.09, 4.452, 5.821], [3.217, 5.563, 3.213], [8.894, 0.435, 2.254], [9.681, 8.456, 8.135], [8.0, 10.514, 8.949], [1.376, 4.888, 5.058], [4.034, 8.004, 2.037], [1.667, 9.301, 1.428], [2.479, 5.218, 7.66], [5.53, 6.667, 10.041], [10.456, 6.32, 6.491], [8.097, 7.909, 5.378], [3.333, 5.347, 0.497], [0.962, 8.527, 5.79], [7.41, 2.607, 2.888], [9.846, 2.81, 2.052], [3.982, 10.736, 0.932], [2.312, 2.648, 4.886], [7.21, 4.281, 9.719], [5.553, 9.44, 5.921], [5.535, 7.163, 4.294], [5.023, 1.883, 5.443], [7.909, 2.074, 0.3], [3.708, 2.868, 2.777], [6.585, 10.724, 1.176], [6.783, 0.86, 7.025], [3.041, 8.017, 10.488], [5.851, 6.081, 1.504], [4.403, 10.892, 8.018], [2.236, 0.32, 3.359], [1.356, 3.653, 2.004], [3.332, 0.089, 5.62], [10.26, 4.523, 9.014], [10.278, 0.797, 8.762], [0.64, 6.903, 9.803], [1.0, 10.95, 6.855], [9.066, 1.772, 4.672], [5.457, 3.464, 0.675], [2.747, 10.931, 9.742], [8.801, 6.575, 2.444], [7.016, 3.411, 6.081], [4.726, 0.005, 3.384], [9.168, 10.671, 6.302], [0.171, 9.72, 10.123], [7.094, 4.998, 3.98], [5.539, 5.249, 7.663], [2.916, 6.858, 5.53], [8.522, 6.648, 9.982], [4.288, 7.715, 7.834], [5.378, 2.742, 8.659], [0.125, 7.026, 3.671], [8.418, 9.002, 0.242], [2.868, 8.897, 4.062], [5.352, 1.068, 10.273], [1.54, 1.727, 8.833]], "Si": [[10.09, 7.603, 2.553], [10.974, 3.501, 1.133], [5.385, 10.699, 0.138], [8.463, 1.967, 1.841]], "Ti": [[10.232, 5.896, 10.228], [0.98, 8.332, 10.927], [6.712, 8.851, 4.665], [3.801, 1.312, 4.052], [3.758, 7.18, 3.874], [10.84, 2.593, 8.956], [9.595, 4.262, 7.011], [8.88, 7.338, 6.938], [6.466, 2.729, 10.41], [8.006, 9.74, 1.777], [3.832, 6.055, 6.955], [2.053, 3.695, 6.469], [3.712, 3.579, 1.053], [7.956, 3.414, 4.492], [0.798, 6.774, 5.342], [8.506, 0.683, 7.628], [8.356, 8.807, 9.355], [2.237, 4.022, 3.609], [5.203, 0.124, 6.375]]}}, "run_times": ["melt and quench on the learned potential PET-MAD-S 1.6 (with VASP's single points, to correct its pressure), 6 runs (97 to 104 atoms): 7,114 to 7,956 s each on 4 vCPUs (AMD EPYC).", "r²SCAN+rVV10 relaxation in VASP, 6 runs (97 to 104 atoms): 710 to 3,154 s each on 16 vCPUs (AMD EPYC, Intel Xeon).", "r²SCAN response to a field in VASP, 4 runs (97 to 104 atoms): 1,339 to 4,470 s each on 16 vCPUs (AMD EPYC, Intel Xeon).", "r²SCAN+rVV10 force constants in VASP, 4 runs (97 to 104 atoms): 708 to 1,472 s each on 16 vCPUs (AMD EPYC, Intel Xeon).", "r²SCAN+rVV10 elastic constants in VASP, 6 runs (97 to 104 atoms): 1,311 to 2,344 s each on 16 vCPUs (AMD EPYC, Intel Xeon).", "HSE06 levels in VASP, 4 runs (97 to 104 atoms): 151 to 317 s each on 16 vCPUs (AMD EPYC, Intel Xeon).", "r²SCAN optical spectrum in VASP, 4 runs (97 to 104 atoms): 999 to 1,279 s each on 16 vCPUs (AMD EPYC).", "r²SCAN response to a field in VASP (again, by damped steps, as the Born charges had missed their sum rule) (97 atoms): 4,048 s on 16 vCPUs (AMD EPYC)."]}